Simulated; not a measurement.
{"formula": "Sr3WO6", "space_group": "Cc", "property": "piezoelectric response", "method": {"name": "r²SCAN, from the Berry phases and stresses of strained cells, the Born charges and the vibrations at Γ, at 0 K", "program": "dft", "known_error": "In our tests of r²SCAN on three crystals like wurtzite, d₃₃ was 2 to 20% from the measured one, and a soft crystal's coefficients, or those whose electrons' and atoms' parts largely cancel, can be much further off."}, "notes": ["The values leave out spin–orbit coupling.", "The remaining notes are on the crystal's structure and ground state.", "In a wide-gap oxide of Ti, V, Nb, Ta, Mo or W, the gap in r²SCAN is typically 0 to 15% below the measured edge of absorption, by our tests."], "structure": {"cell": {"a": 10.074, "b": 17.693, "c": 10.182, "beta": 108.66}, "sites": [["Sr", "4a", 0, 0.0674, 0], ["Sr", "4a", 0.0606, 0.259, 0.8729], ["Sr", "4a", 0.0664, 0.1046, 0.3821], ["Sr", "4a", 0.1001, 0.4251, 0.4006], ["Sr", "4a", 0.3269, 0.4051, 0.124], ["Sr", "4a", 0.335, 0.2645, 0.6063], ["Sr", "4a", 0.3382, 0.0918, 0.1838], ["Sr", "4a", 0.4192, 0.223, 0.9697], ["Sr", "4a", 0.4344, 0.0756, 0.5438], ["W", "4a", 0.2027, 0.0846, 0.7504], ["W", "4a", 0.2052, 0.4179, 0.7557], ["W", "4a", 0.2107, 0.2542, 0.2606], ["O", "4a", 0.0429, 0.382, 0.6104], ["O", "4a", 0.049, 0.0235, 0.7591], ["O", "4a", 0.0768, 0.156, 0.6282], ["O", "4a", 0.0905, 0.4148, 0.8762], ["O", "4a", 0.0923, 0.1701, 0.1723], ["O", "4a", 0.1028, 0.3165, 0.1215], ["O", "4a", 0.1184, 0.2708, 0.393], ["O", "4a", 0.1503, 0.4805, 0.1982], ["O", "4a", 0.2006, 0.137, 0.9156], ["O", "4a", 0.2052, 0.0276, 0.5826], ["O", "4a", 0.2728, 0.316, 0.8165], ["O", "4a", 0.3098, 0.4119, 0.6287], ["O", "4a", 0.3197, 0.1755, 0.3923], ["O", "4a", 0.3421, 0.333, 0.3598], ["O", "4a", 0.3403, 0.0122, 0.8515], ["O", "4a", 0.3435, 0.2375, 0.1661], ["O", "4a", 0.3542, 0.4579, 0.9083], ["O", "4a", 0.3646, 0.1434, 0.7425]], "relaxed_in": "r²SCAN", "starting_structure": "a calculated one from the Materials Project"}, "values": {"largest_longitudinal_e_C_per_m2": null, "largest_longitudinal_d_pC_per_N": null, "largest_shear_d_pC_per_N": null, "size_of_hydrostatic_d_pC_per_N": null, "largest_longitudinal_g_mV_m_per_N": null, "largest_thickness_coupling_k2_percent": null, "largest_shear_thickness_coupling_k2_percent": null, "largest_clamped_film_e31f_C_per_m2": null, "largest_harvesting_figure_GPa": null, "e_C_per_m2": null, "d_pC_per_N": null}, "ground_state": {"method": "r²SCAN", "program": "dft", "energy_above_hull_meV_per_atom": 0, "magnetic_order": "none"}, "notes_on_the_results": {"notes": ["No reliable coefficients were found. A vibration at Γ is imaginary, at 23i cm⁻¹, so in r²SCAN the crystal would distort, unless zero-point motion or heat holds it. The response to a strain is given only at a minimum. That vibration's kinetic energy is 61% Sr and 34% O. Moving the atoms along the vibration at 23i cm⁻¹ would lower the space group to P1."]}, "run_times": {"this_property": ["r²SCAN DFPT Γ-point phonons, permittivity and Born charges with their ground state (60 atoms, 18 k-points, further k-points of its own for the field's response): 22 min on 16 vCPUs (Intel Xeon)."]}}